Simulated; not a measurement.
{"formula": "Mg4ZnSn3", "space_group": "P4/mmm", "property": "Mössbauer parameters", "of": {"nucleus": "119Sn"}, "method": {"name": "r²SCAN", "program": "dft", "known_error": "In our tests its isomer shifts missed 27 measured ones by 0.12 mm/s on average, and its splittings were typically a quarter off, and too large for tin(II)."}, "notes": ["The parameters are for atoms at rest. Velocities are for the γ ray of 23.87 keV. The splitting has the sign of eQVzz, for the excited level's tabulated quadrupole moment Q of −132 mb (Stone, IAEA, INDC(NDS)-0833, 2021). A site's number counts its element's sites in the structure's order.", "The isomer shift is against CaSnO₃ or SnO₂, from the density at the nucleus by a straight line that is fitted to the measured shifts of 27 sites. How well it ranks similar crystals hasn't been tested.", "Spin–orbit coupling is left out, which can move the gradients at and beside Sn. In our tests it moved some heavy elements' by next to nothing, and Bi's in Bi₂Se₃ by over half.", "The remaining notes are on the crystal's structure and ground state.", "r²SCAN puts grey tin, the reference for Sn, about 0.1 eV per atom too far below white tin, the metal (against the real difference in Mehl et al., arXiv:2010.07168). So a metal's formation energy can be about 0.1 eV too high for each Sn atom, as our fit to measured intermetallics also finds, with a wide scatter. That changes its energy above the hull only where elemental Sn is a competing phase."], "caution": "The crystal's structure or ground state is in some doubt; see the notes after the results.", "structure": {"cell": {"a": 3.272, "c": 16.459}, "sites": [["Mg", "2g", 0, 0, 0.1023], ["Mg", "2g", 0, 0, 0.3688], ["Zn", "1c", 0.5, 0.5, 0], ["Sn", "1d", 0.5, 0.5, 0.5], ["Sn", "2h", 0.5, 0.5, 0.2361]], "relaxed_in": "r²SCAN", "starting_structure": "a calculated one from the Alexandria database"}, "values": {"sites": {"Sn1": {"isomer_shift_mm_per_s": 2.44, "quadrupole_splitting_mm_per_s": 0.97, "Vzz_1e21_V_per_m2": -11.7, "asymmetry": 0, "Vzz_axis": "along c"}, "Sn2": {"isomer_shift_mm_per_s": 2.47, "quadrupole_splitting_mm_per_s": 0.73, "Vzz_1e21_V_per_m2": -8.79, "asymmetry": 0, "Vzz_axis": "along c"}}, "mean_isomer_shift_mm_per_s": 2.46}, "ground_state": {"method": "r²SCAN", "program": "dft", "energy_above_hull_meV_per_atom": 138, "magnetic_order": "none"}, "notes_on_the_results": {"notes": ["By Löwdin's projections, Sn1's valence shell holds 1.75 s and 3.33 p electrons, of which the p orbital along the axis of Vzz holds 1.34 electrons, and the two across it 0.99 each on average; Sn2's valence shell holds 1.75 s and 3.33 p electrons, of which the p orbital along the axis of Vzz holds 1.35 electrons, and the two across it 0.99 each on average. These counts move charge from anions to cations, so they compare only between sites with like neighbours, and to about 0.03 electron. In our tests such counts followed large changes of a gradient, but not always those of about 10%. In a few test crystals an s electron was worth about +3.6 mm/s of shift, and a p electron −0.4.", "The remaining notes are on the crystal's structure and ground state.", "The crystal's relaxation moved far from the starting structure."]}, "run_times": {"this_property": ["r²SCAN single point with electric field gradients (8 atoms, 2,352 k-points): 17 s on 16 vCPUs (Intel Xeon).", "r²SCAN single point with electric field gradients (8 atoms, 1,176 k-points): 34 s on 4 vCPUs (Intel Xeon).", "r²SCAN single point (8 atoms, 484 k-points): 23 s on 4 vCPUs (Intel Xeon).", "Together these used 8.3 vCPU-minutes."]}}